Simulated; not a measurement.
{"formula": "SrLaNi10", "space_group": "Pmmm", "property": "Bader charges", "method": {"name": "r²SCAN, with Bader's analysis of the density", "program": "our DFT code", "known_error": "In our tests on over 100 crystals, our DFT code's and VASP's mean charges of an element differed by 0.01 e in the median, and by about 0.3 e at most, in perchlorates, where our DFT code's match a calculation with all the electrons."}, "notes": ["A Bader charge is not an oxidation state: in a salt it's usually smaller, and in an alloy it also counts how the atoms share the space.", "Our own script averages the atoms' charges, and gives any maximum of the density on a bond between two like atoms of a non-metal or metalloid to those atoms.", "Electrons between the atoms, as in an electride, count as an atom's unless the density has a maximum there.", "The remaining notes are on the crystal's structure and ground state.", "r²SCAN can give a metal moments that are too large, or that the real one lacks, and can choose the wrong order."], "values": {"mean_charges_e": {"Sr": 1.29, "La": 1.44, "Ni": -0.27}, "mean_basin_volumes_Å3": {"Sr": 16.1, "La": 19.1, "Ni": 13.4}}, "structure": {"cell": {"a": 3.917, "b": 4.989, "c": 8.633}, "sites": [["Sr", "1a", 0, 0, 0], ["La", "1g", 0, 0.5, 0.5], ["Ni", "1d", 0.5, 0, 0.5], ["Ni", "1f", 0.5, 0.5, 0], ["Ni", "2q", 0, 0, 0.3365], ["Ni", "2r", 0, 0.5, 0.1702], ["Ni", "4v", 0.5, 0.2512, 0.252]], "relaxed_in": "r²SCAN", "starting_structure": "a calculated one from the Alexandria database"}, "ground_state": {"method": "r²SCAN", "program": "our DFT code", "energy_above_hull_meV_per_atom": 20, "magnetic_order": "ferromagnetic"}, "run_times": {"this_property": ["Our DFT code, r²SCAN single point with Bader charges (12 atoms, 504 k-points, spin-polarised): 36 s on 16 vCPUs (AMD EPYC)."]}}